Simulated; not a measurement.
{"material": "amorphous SiO₂/largely crystalline HfO₂ with an oxide layer of 75% Al and 25% Eu", "family": "dipole layers between amorphous silica and largely crystalline hafnia", "design": {"dopant": "Eu", "codopant": "Al", "share": 75}, "added_cations_1e14_per_cm2": {"Al": 5.44, "Eu": 1.81}, "method": "Learned potentials made this structure. NEP89 quenched the two films, and PET-MAD relaxed them, and then, with every mass set to 25 u, melted the middle of the stack at 5000 K, held it at 3200 K for 4.5 ps, cooled it to 1400 K in 9 ps and then to 100 K, and relaxed it. r²SCAN in VASP at 420 eV (PAW, Γ point, dipole correction) then relaxed it for up to 12 steps, towards 0.12 eV/Å. Atoms tagged 0 stayed where the potentials put them, and those tagged 2 moved as one body. A threshold shift is the vacuum step of a blank, which is the same stack with a layer of HfO₂, less this stack's. The learned potential is poor for open 4f shells, so it melted Y in place of Eu, and only the DFT relaxation tells the two apart. There Eu is trivalent, with its 4f electrons held in the core, so their levels are left out of the gap. Our DFT code has no PAW file of Eu, Gd or Yb with 4f in the core, so VASP calculated these cells. The undoped ones are our DFT code's.", "check_against_measurements": "This method missed its check: for six elements, differences between mean shifts were 0.32 V off, where 0.25 was allowed and predicting no change gives 0.44. That supports a large change's direction, and not its size. The other quantities are unchecked. Measured with Al alone, in other stacks: +40 mV for each 10¹⁴/cm² (Suarez-Segovia et al., IEEE Electron Device Letters), and +0.12 V for 0.56 nm of its oxide (Zheng et al., IEEE Transactions on Electron Devices, 2022). No measured shift was compared for Eu.", "limits": "There is no silicon channel, gate metal or fixed charge, and the layer was put at the interface by hand. The potentials have no explicit long-range electrostatics. PET-MAD's energies favour large dipoles more than r²SCAN's do, so it probably exaggerates differences between layers. The slab's free faces can set its gap. The melt's height is fixed by an assumed volume for each oxide, which the added thickness mostly repeats.", "note": "This is one small glass. Its step scatters from glass to glass by 0.6 to 1.2 V, depending on the layer, so only the mean of many is a prediction. A state's shares are of its weight inside VASP's PAW spheres, and another division would give other shares.", "zero_of_the_shifts": "The blank only adds HfO₂ to HfO₂, which should shift nothing, yet its vacuum step lies 0.26 ± 0.05 V from that of the stack with no layer, for an unknown cause. So the zero of these shifts is unsure by about that much, and those from the blank were mostly more negative than the measured ones.", "threshold_shift_of_all_cells_V": {"mean": 0.061, "standard_error": 0.088, "cells": 125, "mean_from_the_stack_with_no_layer": 0.329}, "r2SCAN": {"vacuum_step_hafnia_less_silica_eV": -0.547, "slab_gap_eV": 4.427, "highest_filled_state_shares": {"O": 0.95, "Si": 0.0, "Hf": 0.05, "Al": 0.0, "Eu": 0.0}, "lowest_empty_state_shares": {"O": 0.44, "Si": 0.21, "Hf": 0.18, "Al": 0.04, "Eu": 0.13}, "threshold_shift_V": -0.429, "largest_force_left_eV_per_angstrom": 0.11, "dopants": {"Al": {"effective_coordination_number": 4.32, "oxygen_bond_angstrom": 1.793, "share_of_its_oxygens_on_Si": 0.38, "share_of_its_oxygens_on_Hf": 0.79}, "Eu": {"effective_coordination_number": 4.82, "oxygen_bond_angstrom": 2.296, "share_of_its_oxygens_on_Si": 0.3, "share_of_its_oxygens_on_Hf": 0.9}}, "Si_O_Si_bridges": 42, "oxygens_on_one_Si": 12, "O_O_bonds": 0}, "structure_from_the_learned_potentials": {"cell_angstrom": [10.5, 10.5, 29.0], "elements": "O O O O O O Si O Si Si Si O O O O O Si Si Si O O O O O O Si Si Si O O O Si O O O O Si O O O O Si O O O O Si Si O O Si Si O O Si O O O O O Si Si Si Si O O O Si O O O Si O O Hf O O Hf O Hf O O O Hf O Hf O O O O Hf O Hf Hf Hf Hf O O O O O O Hf O O O Hf O Hf O O O O Hf O O Hf Hf O O O Hf O O Hf O Hf O O O Hf Hf O O O Hf Hf O O O O Hf O O Al Al O Al O Eu O O O O O O Eu O Al Al O O Al O", "tags": "10111001101101000101001001100010000101111001000010001111001111100101010121112212222122111221211121121122211112112222121221122112211122122111222111111111111111111111", "positions_angstrom": [[7.685, 2.417, 10.076], [5.072, 6.774, 6.564], [4.63, 7.092, 9.915], [8.704, 1.681, 12.372], [9.233, 7.94, 10.496], [7.881, 7.636, 6.227], [1.552, 8.604, 6.569], [5.921, 9.133, 10.619], [4.168, 5.556, 9.869], [4.148, 9.952, 6.402], [4.686, 9.331, 14.203], [3.062, 5.512, 11.101], [2.979, 3.093, 6.471], [0.277, 0.95, 14.122], [3.766, 5.393, 8.294], [9.77, 1.144, 8.659], [4.413, 2.364, 6.703], [5.107, 10.351, 11.298], [8.202, 1.289, 9.062], [5.147, 4.423, 10.473], [1.189, 4.68, 8.053], [5.832, 3.13, 6.395], [9.531, 9.801, 12.319], [2.469, 7.542, 7.434], [9.342, 5.638, 5.506], [1.642, 6.199, 11.394], [9.377, 0.572, 13.362], [9.357, 4.074, 5.952], [6.7, 7.83, 8.418], [0.802, 9.751, 7.433], [1.154, 6.584, 9.931], [0.252, 5.694, 8.914], [4.373, 0.968, 5.854], [9.897, 6.681, 7.914], [2.63, 5.498, 5.971], [7.079, 6.582, 10.506], [3.447, 0.871, 8.856], [4.483, 9.799, 12.687], [0.397, 9.903, 10.044], [5.686, 5.719, 12.767], [10.416, 6.379, 14.334], [7.42, 2.819, 6.675], [1.883, 1.278, 8.673], [2.565, 5.844, 14.235], [0.444, 3.66, 5.864], [4.423, 2.023, 8.291], [1.805, 4.212, 6.596], [0.62, 0.262, 8.672], [1.839, 7.962, 15.217], [3.784, 10.035, 7.994], [9.432, 7.019, 6.373], [6.34, 7.835, 6.841], [3.914, 0.482, 10.377], [9.514, 5.279, 9.904], [6.109, 7.712, 9.902], [1.518, 7.423, 12.458], [8.34, 2.939, 5.266], [7.462, 1.465, 7.608], [8.367, 0.304, 14.59], [6.705, 3.388, 12.337], [5.399, 4.307, 12.108], [8.661, 6.436, 10.747], [1.389, 6.973, 14.036], [3.541, 6.37, 7.019], [8.438, 3.956, 7.35], [8.217, 10.366, 9.958], [2.795, 9.296, 5.697], [7.336, 2.088, 11.646], [5.598, 9.187, 6.277], [6.174, 0.973, 11.704], [0.24, 7.899, 5.83], [9.444, 9.524, 10.713], [7.774, 3.106, 21.715], [5.773, 6.471, 18.695], [3.881, 6.52, 19.304], [7.491, 7.91, 17.101], [7.774, 10.107, 21.716], [3.936, 1.352, 22.213], [1.328, 1.472, 19.708], [1.27, 6.601, 23.308], [7.818, 1.354, 23.673], [10.302, 6.603, 21.914], [10.302, 3.103, 21.916], [5.072, 1.728, 18.453], [2.565, 4.852, 23.684], [1.271, 3.101, 23.308], [3.524, 8.413, 19.961], [3.801, 1.421, 20.083], [9.032, 1.252, 20.107], [7.818, 4.853, 23.671], [6.525, 3.1, 23.302], [7.576, 6.343, 14.934], [9.188, 4.852, 22.2], [2.409, 3.245, 19.614], [3.558, 6.887, 15.967], [7.648, 10.101, 19.595], [0.124, 1.351, 23.728], [8.727, 0.007, 17.833], [3.499, 9.999, 15.141], [5.378, 1.35, 23.734], [4.107, 3.651, 12.905], [9.124, 6.176, 18.041], [1.271, 10.1, 23.308], [0.124, 4.852, 23.73], [2.524, 6.605, 21.727], [6.25, 3.364, 18.421], [9.072, 6.745, 16.075], [0.605, 1.562, 16.668], [0.293, 3.027, 15.34], [10.3, 10.101, 21.917], [6.228, 10.094, 17.7], [8.967, 8.372, 20.059], [5.049, 10.101, 21.921], [6.525, 6.6, 23.302], [2.565, 1.355, 23.685], [5.378, 8.35, 23.733], [2.564, 10.229, 19.479], [9.188, 1.352, 22.201], [6.527, 1.256, 19.815], [2.523, 3.106, 21.725], [7.775, 6.605, 21.715], [7.846, 6.784, 19.568], [1.04, 9.902, 18.162], [2.566, 8.354, 23.682], [3.937, 8.351, 22.211], [4.769, 7.7, 14.32], [7.849, 9.753, 16.17], [5.378, 4.851, 23.733], [7.817, 8.353, 23.67], [0.931, 4.359, 19.126], [10.323, 1.132, 18.464], [7.755, 2.982, 19.597], [0.124, 8.35, 23.73], [5.049, 3.101, 21.921], [8.583, 4.852, 20.052], [6.525, 10.1, 23.303], [9.188, 8.351, 22.2], [2.908, 6.156, 17.653], [3.483, 3.057, 17.906], [9.634, 8.685, 15.834], [5.049, 6.6, 21.919], [3.936, 4.851, 22.212], [2.523, 10.107, 21.726], [3.764, 4.747, 20.139], [5.946, 6.274, 14.356], [9.998, 4.604, 18.19], [9.236, 2.964, 18.197], [2.553, 4.323, 13.279], [1.036, 4.893, 12.292], [1.13, 10.033, 15.829], [6.494, 8.484, 19.688], [5.959, 9.779, 15.127], [9.625, 3.605, 13.932], [4.513, 8.301, 17.007], [5.128, 1.575, 16.362], [4.9, 5.408, 15.564], [4.112, 3.343, 15.861], [2.144, 3.309, 14.675], [4.733, 10.256, 16.518], [9.874, 5.088, 13.176], [3.654, 0.149, 17.892], [10.336, 4.686, 16.409], [5.968, 8.214, 17.994], [8.813, 5.97, 12.244]]}, "structure_after_r2SCAN": {"cell_angstrom": [10.5, 10.5, 29.0], "elements": "O O O O O O Si O Si Si Si O O O O O Si Si Si O O O O O O Si Si Si O O O Si O O O O Si O O O O Si O O O O Si Si O O Si Si O O Si O O O O O Si Si Si Si O O O Si O O O Si O O Hf O O Hf O Hf O O O Hf O Hf O O O O Hf O Hf Hf Hf Hf O O O O O O Hf O O O Hf O Hf O O O O Hf O O Hf Hf O O O Hf O O Hf O Hf O O O Hf Hf O O O Hf Hf O O O O Hf O O Al Al O Al O Eu O O O O O O Eu O Al Al O O Al O", "tags": "10111001101101000101001001100010000101111001000010001111001111100101010121112212222122111221211121121122211112112222121221122112211122122111222111111111111111111111", "positions_angstrom": [[7.701, 2.429, 10.07], [5.072, 6.774, 6.564], [4.634, 7.1, 9.894], [8.677, 1.678, 12.385], [9.228, 7.954, 10.478], [7.881, 7.636, 6.227], [1.552, 8.604, 6.569], [5.908, 9.141, 10.618], [4.165, 5.566, 9.87], [4.148, 9.952, 6.402], [4.707, 9.368, 14.23], [3.057, 5.535, 11.081], [2.979, 3.093, 6.471], [0.259, 1.002, 14.123], [3.766, 5.393, 8.294], [9.77, 1.144, 8.659], [4.413, 2.364, 6.703], [5.101, 10.363, 11.305], [8.202, 1.289, 9.062], [5.142, 4.429, 10.464], [1.189, 4.68, 8.053], [5.832, 3.13, 6.395], [9.533, 9.814, 12.321], [2.469, 7.542, 7.434], [9.342, 5.638, 5.506], [1.637, 6.194, 11.414], [9.367, 0.58, 13.374], [9.357, 4.074, 5.952], [6.7, 7.83, 8.418], [0.802, 9.751, 7.433], [1.126, 6.58, 9.952], [0.252, 5.694, 8.914], [4.373, 0.968, 5.854], [9.897, 6.681, 7.914], [2.63, 5.498, 5.971], [7.081, 6.593, 10.515], [3.447, 0.871, 8.856], [4.502, 9.832, 12.71], [0.4, 9.906, 10.041], [5.657, 5.728, 12.768], [10.44, 6.37, 14.37], [7.42, 2.819, 6.675], [1.883, 1.278, 8.673], [2.601, 5.824, 14.252], [0.444, 3.66, 5.864], [4.423, 2.023, 8.291], [1.805, 4.212, 6.596], [0.62, 0.262, 8.672], [1.874, 7.938, 15.241], [3.784, 10.035, 7.994], [9.432, 7.019, 6.373], [6.34, 7.835, 6.841], [3.905, 0.483, 10.376], [9.494, 5.276, 9.878], [6.111, 7.72, 9.908], [1.532, 7.415, 12.486], [8.34, 2.939, 5.266], [7.462, 1.465, 7.608], [8.388, 0.275, 14.62], [6.692, 3.406, 12.322], [5.374, 4.315, 12.107], [8.668, 6.447, 10.737], [1.416, 6.948, 14.064], [3.541, 6.37, 7.019], [8.438, 3.956, 7.35], [8.22, 10.368, 9.955], [2.795, 9.296, 5.697], [7.332, 2.108, 11.64], [5.598, 9.187, 6.277], [6.171, 0.992, 11.665], [0.24, 7.899, 5.83], [9.446, 9.531, 10.717], [7.693, 3.106, 21.753], [5.764, 6.466, 18.736], [3.863, 6.521, 19.33], [7.44, 7.879, 17.009], [7.692, 10.107, 21.753], [3.854, 1.352, 22.25], [1.285, 1.483, 19.726], [1.189, 6.601, 23.345], [7.737, 1.354, 23.71], [10.221, 6.603, 21.951], [10.22, 3.103, 21.953], [5.008, 1.732, 18.538], [2.484, 4.852, 23.721], [1.189, 3.101, 23.346], [3.457, 8.4, 19.992], [3.738, 1.416, 20.146], [8.98, 1.254, 20.146], [7.736, 4.854, 23.708], [6.444, 3.101, 23.34], [7.63, 6.285, 14.878], [9.106, 4.852, 22.237], [2.335, 3.259, 19.677], [3.601, 6.916, 15.967], [7.617, 10.095, 19.63], [0.043, 1.352, 23.766], [8.73, -0.026, 17.88], [3.51, 10.005, 15.175], [5.297, 1.351, 23.771], [4.074, 3.649, 12.872], [9.036, 6.162, 18.071], [1.19, 10.101, 23.346], [0.042, 4.853, 23.767], [2.443, 6.605, 21.764], [6.162, 3.38, 18.512], [9.047, 6.716, 16.098], [0.507, 1.595, 16.704], [0.243, 3.015, 15.335], [10.219, 10.101, 21.954], [6.253, 10.059, 17.716], [8.912, 8.36, 20.104], [4.967, 10.102, 21.958], [6.443, 6.601, 23.339], [2.484, 1.355, 23.722], [5.296, 8.351, 23.771], [2.518, 10.234, 19.534], [9.107, 1.352, 22.238], [6.487, 1.238, 19.835], [2.442, 3.106, 21.762], [7.694, 6.606, 21.752], [7.798, 6.765, 19.633], [0.999, 9.929, 18.223], [2.484, 8.354, 23.719], [3.856, 8.351, 22.248], [4.82, 7.733, 14.331], [7.852, 9.739, 16.21], [5.296, 4.852, 23.77], [7.736, 8.353, 23.707], [0.863, 4.334, 19.122], [10.267, 1.158, 18.508], [7.688, 2.982, 19.648], [0.042, 8.35, 23.768], [4.968, 3.102, 21.958], [8.531, 4.841, 20.104], [6.444, 10.1, 23.34], [9.107, 8.352, 22.237], [2.98, 6.122, 17.632], [3.412, 3.027, 17.999], [9.628, 8.652, 15.874], [4.968, 6.601, 21.956], [3.854, 4.851, 22.249], [2.442, 10.108, 21.763], [3.683, 4.771, 20.176], [5.98, 6.296, 14.345], [9.918, 4.595, 18.204], [9.144, 2.966, 18.24], [2.533, 4.296, 13.317], [1.041, 4.894, 12.324], [1.098, 10.023, 15.888], [6.48, 8.477, 19.692], [5.968, 9.833, 15.158], [9.578, 3.621, 13.946], [4.516, 8.318, 17.026], [5.1, 1.577, 16.464], [4.958, 5.47, 15.577], [4.095, 3.408, 15.97], [2.102, 3.314, 14.721], [4.736, 10.256, 16.576], [9.856, 5.109, 13.216], [3.654, 0.113, 17.971], [10.259, 4.67, 16.427], [5.975, 8.191, 17.994], [8.858, 6.004, 12.232]]}, "run_times": ["melt and quench of 2 cells with the learned potential PET-MAD, 64 runs (164 atoms): 3,118 to 6,490 s each on 4 vCPUs (AMD EPYC).", "r²SCAN relaxation in VASP, 128 runs (164 atoms): 824 to 10,440 s each on 16 vCPUs (AMD EPYC, Intel Xeon).", "HSE06 single point in VASP, 4 runs (164 atoms): 1,146 to 2,116 s each on 16 vCPUs (AMD EPYC)."]}